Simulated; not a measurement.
{"series": "recombinative desorption, as the cover of the other sites changes (reaction: Br* + H* → HBr(g); crystal: Si; face: (001)-2×1; at the two atoms of one dimer (Ge–Br and Ge–H))", "what_changes": "the cover of the other sites", "about": "These values are gathered from the members' own records, and the series may have further members that aren't given here. A pair of members is compared in the methods that have both. The methods disagree on it if two put it in opposite orders, each by more than any stated margin, and it's otherwise too close to tell if one is within that margin. Signs are counted likewise. A percentage is null where the mean size is within the margin. Agreement between methods doesn't show that they're right.", "quantities": [{"quantity": "the largest rise on the whole way from the reactants to the products, any desorption included, in eV", "methods_and_checks": [{"for": ["H"], "about": "Plane-wave PAW DFT on slabs in the DFT code, with no zero-point terms. A learned potential proposed the structures, r²SCAN+rVV10 converged them, and any other method is a single point on those. This sort of step missed our check against measurements. Against 6 measured barriers to the desorption of H₂ from Si, Ge and diamond, and of HCl and HBr from Ge, with zero-point terms added and the lowest of our mechanisms for each, r²SCAN+rVV10 was off by 0.33 eV on average (15% of their mean size), and too high in 4. On the same structures the error was 0.34 eV (15%) in HSE06-D3(BJ), 0.43 eV (19%) in rev-vdW-DF2, 0.49 eV (21%) in RPBE. Of 8 differences over 0.3 eV between those cases, r²SCAN+rVV10 had the right sign in 8, and was off by 0.63 eV (39%) on average. Most of the references rest on desorption peaks with an assumed prefactor, and are uncertain by about 15%. The largest misses, on diamond, are each for one mechanism. RPBE has no dispersion term, so can put a state that dispersion binds, as it does a large adsorbed molecule, far too high. The methods' agreement is therefore also counted without it. A value “on a cluster” is a hybrid's on the slab, corrected to the named method on a cluster that is cut from it, and so isn't independent of that hybrid's."}, {"for": ["none"], "about": "Plane-wave PAW DFT on slabs in the DFT code, with no zero-point terms. A learned potential proposed the structures, r²SCAN+rVV10 converged them, and any other method is a single point on those. This sort of step missed our check against measurements. Against 6 measured barriers to the desorption of H₂ from Si, Ge and diamond, and of HCl and HBr from Ge, with zero-point terms added and the lowest of our mechanisms for each, r²SCAN+rVV10 was off by 0.33 eV on average (15% of their mean size), and too high in 4. On the same structures the error was 0.34 eV (15%) in HSE06-D3(BJ), 0.43 eV (19%) in rev-vdW-DF2, 0.49 eV (21%) in RPBE. Of 8 differences over 0.3 eV between those cases, r²SCAN+rVV10 had the right sign in 8, and was off by 0.63 eV (39%) on average. Most of the references rest on desorption peaks with an assumed prefactor, and are uncertain by about 15%. The largest misses, on diamond, are each for one mechanism. RPBE has no dispersion term, so can put a state that dispersion binds, as it does a large adsorbed molecule, far too high. The methods' agreement is therefore also counted without it."}], "members": [{"member": "H", "note": "Its own record lists a doubt.", "r²SCAN+rVV10": 2.4, "CCSD(T) on a cluster": 2.4, "HSE06-D3(BJ)": 2.42, "rev-vdW-DF2": 2.07, "RPBE": 1.72, "ωB97M-V": 2.48}, {"member": "none", "note": "No saddle was found.", "r²SCAN+rVV10": 2.16, "HSE06-D3(BJ)": 2.17, "rev-vdW-DF2": 1.84, "RPBE": 1.47}], "agreement": {"margin": 0.03, "all methods but CCSD(T) on a cluster and RPBE": {"on_each_member's_sign": {"agree": 2, "disagree": 0}, "on_each_pair's_order": {"agree": 1, "disagree": 0}}, "all methods": {"on_each_member's_sign": {"agree": 2, "disagree": 0}, "on_each_pair's_order": {"agree": 1, "disagree": 0}}, "HSE06-D3(BJ) against r²SCAN+rVV10": {"on_each_member's_sign": {"agree": 2, "disagree": 0}, "on_each_pair's_order": {"agree": 1, "disagree": 0}, "mean_difference": 0.015, "mean_absolute_difference_as_percent_of_the_mean_size": 0.7, "mean_absolute_difference_in_changes_between_members_as_percent_of_their_mean_size": 4.2}, "rev-vdW-DF2 against r²SCAN+rVV10": {"on_each_member's_sign": {"agree": 2, "disagree": 0}, "on_each_pair's_order": {"agree": 1, "disagree": 0}, "mean_difference": -0.325, "mean_absolute_difference_as_percent_of_the_mean_size": 14.3, "mean_absolute_difference_in_changes_between_members_as_percent_of_their_mean_size": 4.2}, "RPBE against r²SCAN+rVV10": {"on_each_member's_sign": {"agree": 2, "disagree": 0}, "on_each_pair's_order": {"agree": 1, "disagree": 0}, "mean_difference": -0.685, "mean_absolute_difference_as_percent_of_the_mean_size": 30.0, "mean_absolute_difference_in_changes_between_members_as_percent_of_their_mean_size": 4.2}}}, {"quantity": "the reaction energy, in eV", "methods_and_checks": [{"for": ["H"], "about": "Plane-wave PAW DFT on slabs in the DFT code, with no zero-point terms. A learned potential proposed the structures, r²SCAN+rVV10 converged them, and any other method is a single point on those. This sort of step missed our check against measurements. Against 6 measured barriers to the desorption of H₂ from Si, Ge and diamond, and of HCl and HBr from Ge, with zero-point terms added and the lowest of our mechanisms for each, r²SCAN+rVV10 was off by 0.33 eV on average (15% of their mean size), and too high in 4. On the same structures the error was 0.34 eV (15%) in HSE06-D3(BJ), 0.43 eV (19%) in rev-vdW-DF2, 0.49 eV (21%) in RPBE. Of 8 differences over 0.3 eV between those cases, r²SCAN+rVV10 had the right sign in 8, and was off by 0.63 eV (39%) on average. Most of the references rest on desorption peaks with an assumed prefactor, and are uncertain by about 15%. The largest misses, on diamond, are each for one mechanism. RPBE has no dispersion term, so can put a state that dispersion binds, as it does a large adsorbed molecule, far too high. The methods' agreement is therefore also counted without it. A value “on a cluster” is a hybrid's on the slab, corrected to the named method on a cluster that is cut from it, and so isn't independent of that hybrid's."}, {"for": ["none"], "about": "Plane-wave PAW DFT on slabs in the DFT code, with no zero-point terms. A learned potential proposed the structures, r²SCAN+rVV10 converged them, and any other method is a single point on those. This sort of step missed our check against measurements. Against 6 measured barriers to the desorption of H₂ from Si, Ge and diamond, and of HCl and HBr from Ge, with zero-point terms added and the lowest of our mechanisms for each, r²SCAN+rVV10 was off by 0.33 eV on average (15% of their mean size), and too high in 4. On the same structures the error was 0.34 eV (15%) in HSE06-D3(BJ), 0.43 eV (19%) in rev-vdW-DF2, 0.49 eV (21%) in RPBE. Of 8 differences over 0.3 eV between those cases, r²SCAN+rVV10 had the right sign in 8, and was off by 0.63 eV (39%) on average. Most of the references rest on desorption peaks with an assumed prefactor, and are uncertain by about 15%. The largest misses, on diamond, are each for one mechanism. RPBE has no dispersion term, so can put a state that dispersion binds, as it does a large adsorbed molecule, far too high. The methods' agreement is therefore also counted without it."}], "members": [{"member": "H", "note": "Its own record lists a doubt.", "r²SCAN+rVV10": 2.4, "CCSD(T) on a cluster": 2.4, "HSE06-D3(BJ)": 2.42, "rev-vdW-DF2": 2.07, "RPBE": 1.72, "ωB97M-V": 2.48}, {"member": "none", "r²SCAN+rVV10": 2.16, "HSE06-D3(BJ)": 2.17, "rev-vdW-DF2": 1.84, "RPBE": 1.47}], "agreement": {"margin": 0.03, "all methods but CCSD(T) on a cluster and RPBE": {"on_each_member's_sign": {"agree": 2, "disagree": 0}, "on_each_pair's_order": {"agree": 1, "disagree": 0}}, "all methods": {"on_each_member's_sign": {"agree": 2, "disagree": 0}, "on_each_pair's_order": {"agree": 1, "disagree": 0}}, "HSE06-D3(BJ) against r²SCAN+rVV10": {"on_each_member's_sign": {"agree": 2, "disagree": 0}, "on_each_pair's_order": {"agree": 1, "disagree": 0}, "mean_difference": 0.015, "mean_absolute_difference_as_percent_of_the_mean_size": 0.7, "mean_absolute_difference_in_changes_between_members_as_percent_of_their_mean_size": 4.2}, "rev-vdW-DF2 against r²SCAN+rVV10": {"on_each_member's_sign": {"agree": 2, "disagree": 0}, "on_each_pair's_order": {"agree": 1, "disagree": 0}, "mean_difference": -0.325, "mean_absolute_difference_as_percent_of_the_mean_size": 14.3, "mean_absolute_difference_in_changes_between_members_as_percent_of_their_mean_size": 4.2}, "RPBE against r²SCAN+rVV10": {"on_each_member's_sign": {"agree": 2, "disagree": 0}, "on_each_pair's_order": {"agree": 1, "disagree": 0}, "mean_difference": -0.685, "mean_absolute_difference_as_percent_of_the_mean_size": 30.0, "mean_absolute_difference_in_changes_between_members_as_percent_of_their_mean_size": 4.2}}}]}